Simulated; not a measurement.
{"formula": "MnV2Te4", "space_group": "C2/m", "property": "magnetocrystalline anisotropy and orbital moments", "method": {"name": "r²SCAN with spin–orbit coupling, in the projected form, by second variation, summed by tetrahedra, without the spins' canting", "program": "dft", "known_error": "On 20 ferromagnetic metals in our tests, given their measured structures and orders, it had the measured easy direction for 16 and the anisotropy constant within a factor of two for 10, but another order can reverse its sign. r²SCAN has no unique form for spins that can tilt. On 60 random magnets with small cells, in the DFT code but with smearing, older PAW data and coarser k-meshes, the spin–orbit part in its multicollinear form, which we trust less, differed from the projected form's by a median of 21%, and had the other sign for 6."}, "notes": ["The anisotropy field is 2K/M, the magnetic hardness is √(K/μ₀M²), and the bound on the energy product is for a coercivity as large as that field.", "The anisotropy is for 0 K, and includes the dipolar energy. We haven't tested the orbital moments against measurements.", "An element's sites are numbered as they come in the structure.", "The remaining notes are on the crystal's structure and ground state.", "r²SCAN can give a metal moments that are too large, or that the real one lacks, and can choose the wrong order."], "structure": {"cell": {"a": 14.534, "b": 4.002, "c": 6.786, "beta": 116.49}, "sites": [["Mn", "2a", 0, 0, 0], ["V", "4i", 0.2548, 0, 0.2969], ["Te", "4i", 0.1157, 0, 0.4587], ["Te", "4i", 0.3593, 0, 0.0189]], "relaxed_in": "r²SCAN", "starting_structure": "a calculated one from the Alexandria database"}, "values": {"anisotropy_constant_MJ_per_m3": 0.86, "anisotropy_energy_meV_per_magnetic_atom": 0.32, "easy_axis": "[−0.06 0 1]", "hard_axis": "[0.85 0 1]", "direction_is_clear_of_the_k_point_error": true, "anisotropy_field_T": 3.6, "magnetic_hardness_parameter": 1.75, "bound_on_the_energy_product_kJ_per_m3": 70, "spin_magnetisation_T": 0.59, "orbital_moments_μB": {"spins along [−0.06 0 1]": {"Mn": 0.04, "V": -0.005, "Te1": 0.021, "Te2": 0.022}, "spins along b": {"Mn": 0.036, "V": -0.017, "Te1": 0.027, "Te2": 0.021}}}, "ground_state": {"method": "r²SCAN", "program": "dft", "energy_above_hull_meV_per_atom": 11, "magnetic_order": "ferromagnetic"}, "notes_on_the_results": {"notes": ["Spin–orbit coupling is added to the collinear state by second variation. In r²SCAN the spin moments within atomic spheres are Mn 4.31, V 2.23, Te1 −0.13, Te2 −0.10 μB. The magnetic atoms are taken to be those of Mn and V.", "The easiest direction is [−0.06 0 1]. Spins along b cost 0.315 meV per magnetic atom more, and along [0.85 0 1], the hardest, 1.824. The barrier between the first two is K = 0.86 MJ/m³, to within about 0.09 from the k-points and how they are summed.", "In meV per magnetic atom, the energy along b less that along [−0.06 0 1] is made of +0.392 from spin–orbit coupling in second variation with smearing, −0.063 from removing the smearing and −0.014 from the dipolar fields between the atoms (without a sample's shape). Half the change in each element's spin–orbit energy is Mn +0.041, V +0.011, Te +0.205. That splits what two elements cause together equally between them, and would add up to the first part if second order were exact. Here the shares add up to +0.257, which is far from it, so they are at best a rough guide to which element causes the anisotropy.", "Orbital moments are means over a site's atoms, projected on orthogonalised (Löwdin) atomic orbitals, in second variation, and positive where parallel to the atom's spin.", "The dipolar part is summed over the spin density of the run without spin–orbit coupling. It leaves out each atom's field on itself, taking an atom to be all the points that lie nearest to it. With touching spheres as the atoms, it would be −0.013 meV per magnetic atom, in place of −0.014.", "In its projected form, r²SCAN sees the spin density only along the direction that is being tested, so a tilt of the spins away from that direction has no exchange field. Symmetry lets the spins cant when they lie along some of these directions. The projected form leaves out the energy of that canting, which can exceed the whole anisotropy, and reverse its sign.", "The finest k-mesh has 6,561 points. The directions' energies are summed on it by tetrahedra, which have no smearing but converge more slowly with the k-mesh. The density, the spin and orbital moments and the elements' shares have a Gaussian smearing of 0.1 eV. The PAW data and the cutoff, of 528 eV, are the defaults of the DFT code."]}, "run_times": {"this_property": ["r²SCAN single point (7 atoms, 243 k-points, spin-polarised): 29 s on 4 vCPUs (Intel Xeon).", "NumPy and SciPy, dipolar sum over the spin density: 5 s on 4 vCPUs (Intel Xeon).", "r²SCAN single point with force-theorem magnetic anisotropy, continued from the converged state, 2 runs (7 atoms, 243 k-points, spin-polarised): 4.5 min (1,944-point k-mesh for the non-self-consistent bands) and 12 min (6,561-point k-mesh for the non-self-consistent bands) on 4 vCPUs (Intel Xeon).", "Together these used 67 vCPU-minutes."]}}